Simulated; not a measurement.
{"formula": "Ti3FeIr2Ga2Al", "space_group": "Amm2", "property": "Bader charges", "method": {"name": "r²SCAN, with Bader's analysis of the density", "program": "our DFT code", "known_error": "In our tests on over 100 crystals, our DFT code's and VASP's mean charges of an element differed by 0.01 e in the median, and by about 0.3 e at most, in perchlorates, where our DFT code's match a calculation with all the electrons."}, "notes": ["Sites are numbered by element in the order of the structure's list, and are given only where an element's atoms differ by 0.05 e or more.", "A Bader charge is not an oxidation state: in a salt it's usually smaller, and in an alloy it also counts how the atoms share the space.", "Our own script averages the atoms' charges, and gives any maximum of the density on a bond between two like atoms of a non-metal or metalloid to those atoms.", "Electrons between the atoms, as in an electride, count as an atom's unless the density has a maximum there.", "The values leave out spin–orbit coupling.", "The remaining notes are on the crystal's structure and ground state.", "r²SCAN puts the magnetic metals Cr, Fe and Co too low in energy beside many of their compounds, so one that has been made can seem unstable, most of all where that element is among its competing phases.", "r²SCAN can give a metal moments that are too large, or that the real one lacks, and can choose the wrong order."], "caution": "The crystal's structure or ground state is in some doubt; see the notes after the results.", "values": {"mean_charges_e": {"Ti": 1.44, "Fe": -1.22, "Ir": -2.16, "Ga": -0.15, "Al": 1.52}, "charges_of_unlike_sites_e": {"Ir1": -2.14, "Ir2": -2.19, "Ga1": -0.18, "Ga2": -0.12, "Al1": 1.38, "Al2": 1.66}, "mean_basin_volumes_Å3": {"Ti": 9.8, "Fe": 17.3, "Ir": 23.8, "Ga": 15.0, "Al": 8.0}}, "structure": {"cell": {"a": 5.915, "b": 12.479, "c": 7.172}, "sites": [["Ti", "4c", 0.2495, 0, 0.4441], ["Ti", "8f", 0.25, 0.189, 0.0025], ["Fe", "4c", 0.284, 0, 0.8154], ["Ir", "4d", 0, 0.1645, 0.3125], ["Ir", "4e", 0.5, 0.1647, 0.3127], ["Ga", "4d", 0, 0.1377, 0.6798], ["Ga", "4e", 0.5, 0.1456, 0.6709], ["Al", "2a", 0, 0, 0.0893], ["Al", "2b", 0.5, 0, 0.1058]], "relaxed_in": "r²SCAN", "starting_structure": "a calculated one from the Open Quantum Materials Database"}, "ground_state": {"method": "r²SCAN", "program": "our DFT code", "energy_above_hull_meV_per_atom": 47, "magnetic_order": "ferromagnetic", "kind_of_order_is_decided_in_this_method": false}, "notes_on_the_results": {"notes": ["The remaining notes are on the crystal's structure and ground state.", "The crystal's relaxation began in space group Amm2 with 9 atoms in the primitive cell, and didn't keep that symmetry.", "The magnetic order is undecided, since an order that lay near or below parallel spins in rougher runs has no final run on this structure."]}, "run_times": {"this_property": ["Our DFT code, r²SCAN single point with Bader charges (36 atoms, 240 k-points, spin-polarised): 8.9 min on 16 vCPUs (AMD EPYC)."]}}